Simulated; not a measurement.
{"formula": "C7H10FO7PS", "space_group": "P-1", "property": "electric field gradients and quadrupole couplings", "method": {"name": "r²SCAN+rVV10", "program": "dft", "known_error": "In our tests on 74 crystals, 83 quadrupole couplings of various elements lay typically 10% from the measured ones, and within 25% four times in five, though small ones can be far off."}, "notes": ["The gradients are for atoms at rest. Vzz is the tensor's principal value of largest size. A coupling is the size of eQVzz/h, for the isotope's tabulated quadrupole moment Q (Stone, IAEA, INDC(NDS)-0833, 2021). A site's number counts its element's sites in the structure's order.", "Our tests had no ²H. Where water or a CH₃, NH₃ or NH₄ group turns, a measured coupling is an average, and can be far smaller.", "The remaining notes are on the crystal's structure and ground state.", "In a crystal of molecules, the gap in r²SCAN+rVV10 was typically 35 to 45% narrower than by G₀W₀ in our tests."], "caution": "Some of these results are doubtful; see the notes after them.", "values": {"sites": {"C1": {"Vzz_1e21_V_per_m2": 2.31, "asymmetry": 0.45}, "C2": {"Vzz_1e21_V_per_m2": -1.78, "asymmetry": 0.41}, "C3": {"Vzz_1e21_V_per_m2": 3.32, "asymmetry": 0.31}, "C4": {"Vzz_1e21_V_per_m2": -0.95, "asymmetry": 0.88}, "C5": {"Vzz_1e21_V_per_m2": 2.11, "asymmetry": 0.08}, "C6": {"Vzz_1e21_V_per_m2": 2.37, "asymmetry": 0.15}, "C7": {"Vzz_1e21_V_per_m2": -4.59, "asymmetry": 0.64}, "H1": {"Vzz_1e21_V_per_m2": 2.86, "asymmetry": 0.07, "isotope": "2H", "quadrupole_coupling_size_MHz": 0.197, "highest_NQR_line_MHz": 0.151}, "H2": {"Vzz_1e21_V_per_m2": 2.63, "asymmetry": 0.03, "isotope": "2H", "quadrupole_coupling_size_MHz": 0.182, "highest_NQR_line_MHz": 0.138}, "H3": {"Vzz_1e21_V_per_m2": 0.91, "asymmetry": 0.4, "isotope": "2H", "quadrupole_coupling_size_MHz": 0.063, "highest_NQR_line_MHz": 0.053}, "H4": {"Vzz_1e21_V_per_m2": 2.8, "asymmetry": 0.08, "isotope": "2H", "quadrupole_coupling_size_MHz": 0.193, "highest_NQR_line_MHz": 0.149}, "H5": {"Vzz_1e21_V_per_m2": 2.92, "asymmetry": 0.12, "isotope": "2H", "quadrupole_coupling_size_MHz": 0.202, "highest_NQR_line_MHz": 0.158}, "H6": {"Vzz_1e21_V_per_m2": 2.71, "asymmetry": 0.04, "isotope": "2H", "quadrupole_coupling_size_MHz": 0.187, "highest_NQR_line_MHz": 0.142}, "H7": {"Vzz_1e21_V_per_m2": 2.87, "asymmetry": 0.11, "isotope": "2H", "quadrupole_coupling_size_MHz": 0.198, "highest_NQR_line_MHz": 0.154}, "H8": {"Vzz_1e21_V_per_m2": 2.92, "asymmetry": 0.13, "isotope": "2H", "quadrupole_coupling_size_MHz": 0.202, "highest_NQR_line_MHz": 0.158}, "H9": {"Vzz_1e21_V_per_m2": 2.83, "asymmetry": 0.07, "isotope": "2H", "quadrupole_coupling_size_MHz": 0.195, "highest_NQR_line_MHz": 0.15}, "H10": {"Vzz_1e21_V_per_m2": 2.61, "asymmetry": 0.17, "isotope": "2H", "quadrupole_coupling_size_MHz": 0.18, "highest_NQR_line_MHz": 0.143}, "P": {"Vzz_1e21_V_per_m2": -3.95, "asymmetry": 0.85}, "O1": {"Vzz_1e21_V_per_m2": 8.51, "asymmetry": 0.22, "Vzz_axis": "towards a neighbouring P", "isotope": "17O", "quadrupole_coupling_size_MHz": 5.27, "highest_NQR_line_MHz": 1.57}, "O2": {"Vzz_1e21_V_per_m2": 11.8, "asymmetry": 0.76, "Vzz_axis": "at 31° to the line to its nearest atom, an H", "isotope": "17O", "quadrupole_coupling_size_MHz": 7.33, "highest_NQR_line_MHz": 2.02}, "O3": {"Vzz_1e21_V_per_m2": 11.8, "asymmetry": 0.8, "Vzz_axis": "at 32° to the line to its nearest atom, an H", "isotope": "17O", "quadrupole_coupling_size_MHz": 7.33, "highest_NQR_line_MHz": 2.01}, "O4": {"Vzz_1e21_V_per_m2": 13.1, "asymmetry": 0.14, "Vzz_axis": "towards a neighbouring S", "isotope": "17O", "quadrupole_coupling_size_MHz": 8.11, "highest_NQR_line_MHz": 2.42}, "O5": {"Vzz_1e21_V_per_m2": 12.3, "asymmetry": 0.19, "Vzz_axis": "towards a neighbouring S", "isotope": "17O", "quadrupole_coupling_size_MHz": 7.63, "highest_NQR_line_MHz": 2.27}, "O6": {"Vzz_1e21_V_per_m2": -13.0, "asymmetry": 0.34, "Vzz_axis": "at 75° to the line to its nearest atom, an H", "isotope": "17O", "quadrupole_coupling_size_MHz": 8.07, "highest_NQR_line_MHz": 2.37}, "O7": {"Vzz_1e21_V_per_m2": 12.5, "asymmetry": 0.19, "Vzz_axis": "towards a neighbouring S", "isotope": "17O", "quadrupole_coupling_size_MHz": 7.74, "highest_NQR_line_MHz": 2.31}, "S": {"Vzz_1e21_V_per_m2": 2.5, "asymmetry": 0.79, "isotope": "33S", "quadrupole_coupling_size_MHz": 4.19, "highest_NQR_line_MHz": 2.3}, "F": {"Vzz_1e21_V_per_m2": 27.3, "asymmetry": 0.2}}}, "structure": {"cell": {"a": 7.805, "b": 8.429, "c": 8.848, "alpha": 96.19, "beta": 105.75, "gamma": 110.44}, "sites": [["C", "2i", 0.0021, 0.3665, 0.1571], ["C", "2i", 0.0564, 0.5332, 0.2503], ["C", "2i", 0.081, 0.3988, 0.7437], ["C", "2i", 0.1437, 0.2845, 0.1493], ["C", "2i", 0.1944, 0.7305, 0.9256], ["C", "2i", 0.2761, 0.496, 0.8265], ["C", "2i", 0.3282, 0.6613, 0.9132], ["H", "2i", 0.0368, 0.27, 0.673], ["H", "2i", 0.1086, 0.212, 0.027], ["H", "2i", 0.2173, 1.0057, 0.7394], ["H", "2i", 0.2442, 0.8604, 0.9979], ["H", "2i", 0.261, 0.3576, 0.479], ["H", "2i", 0.2931, 0.379, 0.1864], ["H", "2i", 0.2967, 0.9727, 0.3249], ["H", "2i", 0.3255, 0.9288, 0.617], ["H", "2i", 0.3845, 0.4453, 0.8205], ["H", "2i", 0.4358, 0.1274, 0.7224], ["P", "2i", 0.1308, 0.1317, 0.2763], ["O", "2i", 0.065, 0.0149, 0.7732], ["O", "2i", 0.1813, 0.2304, 0.4532], ["O", "2i", 0.2892, 0.0635, 0.2628], ["O", "2i", 0.3035, 0.8314, 0.4374], ["O", "2i", 0.3491, 0.5721, 0.5004], ["O", "2i", 0.3502, 0.006, 0.7203], ["O", "2i", 0.421, 0.6794, 0.2699], ["S", "2i", 0.2993, 0.6598, 0.3727], ["F", "2i", 0.4826, 0.2403, 0.0111]], "relaxed_in": "r²SCAN+rVV10", "starting_structure": "a measured one from the Crystallography Open Database"}, "ground_state": {"method": "r²SCAN+rVV10", "program": "dft", "energy_above_hull_meV_per_atom": 188, "magnetic_order": "none"}, "notes_on_the_results": {"notes": ["By Löwdin's projections, O4's p orbital along the axis of Vzz holds 1.44 electrons, and the two across it 1.79 each on average; O6's p orbital along the axis of Vzz holds 1.92 electrons, and the two across it 1.53 each on average; O7's p orbital along the axis of Vzz holds 1.45 electrons, and the two across it 1.77 each on average. These counts move charge from anions to cations, so they compare only between sites with like neighbours, and to about 0.03 electron. In our tests such counts followed large changes of a gradient, but not always those of about 10%.", "Where the asymmetry is near 1, Vzz's sign and axis say little.", "The remaining notes are on the crystal's structure and ground state.", "Its volume ends 7% smaller than in the measured structure from which it began. The calculation leaves out thermal and zero-point expansion."]}, "run_times": {"this_property": ["r²SCAN+rVV10 single point with electric field gradients (54 atoms, 80 k-points): 37 s on 16 vCPUs (Intel Xeon).", "r²SCAN+rVV10 single point (54 atoms, 80 k-points): 32 s on 16 vCPUs (AMD EPYC).", "Together these used 18 vCPU-minutes."]}}